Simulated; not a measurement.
{"formula": "Ca2MnSb2", "space_group": "Cmc2_1", "property": "refractive index and optical absorption", "method": {"name": "r²SCAN+rVV10 by independent particles, moved to HSE06's gap, without excitons, local fields, phonons or spin–orbit coupling", "program": "dft", "known_error": "We have no test on magnets, and in our tests on 54 other crystals with direct gaps over 1.2 eV, it missed the refractive index measured below the gap by 3% on average."}, "notes": ["In a magnet one shift for all transitions is crude, and those within an ion's own shell, which colour many such crystals, are missing. If p, d or f levels of Sb form a band edge, spin–orbit coupling mixes them, which can brighten a weak or forbidden transition, though not one that parity forbids, and can shrink the spread between polarisations.", "Spin–orbit coupling, which is left out, narrows the band gap by an estimated 0.12 eV, and may move the onsets by as much.", "The onsets share the error of HSE06's gap. We have no test on such magnets, and in our tests on 44 magnetic insulators of 3d metals HSE06 missed the measured gap by 0.7 eV on average.", "The remaining notes are on the crystal's structure and ground state.", "Without a U, the gap in r²SCAN+rVV10 of a compound with moments on an open d shell can be several times too narrow.", "With spin–orbit coupling a gap in r²SCAN+rVV10 is usually too narrow, so it needn't be nearer the real one than the gap without.", "r²SCAN+rVV10 can choose the wrong magnetic order, or give one to a crystal that really has none."], "caution": "Some of these results are doubtful; see the notes after them.", "structure": {"cell": {"a": 4.572, "b": 16.886, "c": 7.425}, "sites": [["Ca", "4a", 0, 0.0237, 0], ["Ca", "4a", 0, 0.2026, 0.3206], ["Mn", "4a", 0, 0.4063, 0.1561], ["Sb", "4a", 0, 0.1707, 0.7494], ["Sb", "4a", 0, 0.434, 0.7833]], "relaxed_in": "r²SCAN+rVV10", "starting_structure": "a calculated one from the Alexandria database"}, "values": {"refractive_index_at_long_wavelengths": 3.16, "electronic_permittivity": 9.96, "refractive_index_at_589_nm": 4.28, "refractive_index_at_589_nm_by_polarisation": {"along a": 4.35, "along b": 4.15, "along c": 4.36}, "birefringence_at_long_wavelengths": 0.075, "birefringence_at_589_nm": 0.214, "abbe_number": null, "onset_of_direct_absorption_at_1_per_μm_eV": 1.67, "onset_above_band_gap_eV": 0.55, "onset_of_direct_absorption_at_10_per_μm_eV": 2.04, "direct_absorption_at_589_nm_per_μm": 16, "efficiency_of_an_ideal_solar_cell_0.5_μm_thick_by_direct_absorption_percent": 20.1}, "ground_state": {"method": "r²SCAN+rVV10", "program": "dft", "energy_above_hull_meV_per_atom": 13, "magnetic_order": "antiferromagnetic"}, "notes_on_the_results": {"notes": ["Every transition is moved up by 0.34 eV, which makes the least direct gap 1.39 eV, as in HSE06. The band gap in HSE06 is 1.11 eV, and without phonons nothing is absorbed between the two.", "The transition across r²SCAN+rVV10's least direct gap is weak: its Kane energy 2|p|²/m is 0.14 eV, as a mean over polarisations (0.00 along a, 0.03 along b and 0.40 along c). The first transition at that point whose mean Kane energy is 1 eV or more lies 1.03 eV higher.", "Some polarisation reaches 1 per μm at 1.44 eV, and at 1.73 eV all of them do, a spread of 0.29 eV. By axis, it is first reached at 1.73 eV along a, 1.63 eV along b and 1.44 eV along c. In between, the strongest absorption falls back to 0.97 per μm, at 1.63 eV.", "Up to 8 eV, the mean ε₂, smoothed by 0.1 eV, has peaks of 13 at 2.8 eV and 11 at 4.5 eV.", "Light of 589 nm lies above the direct gap, so the index there is the real part of a complex one, which we haven't tested and which can change fast with the wavelength. The mean index doesn't rise from 656 nm to 486, where it is 4.01 and 4.00, so it has no Abbe number.", "Sunlight (AM1.5G) offers 44.0 mA/cm² above the band gap of 1.11 eV, of which a film 500 nm thick on a mirror, with no reflection at its front, absorbs 27.2 by direct transitions. With only the radiative loss of a perfect absorber with that gap, a film's efficiency would be 20.1%.", "The order of its spins splits polarisations that the given structure makes alike, so the spread of the onsets is unsure, and the birefringence may owe something to that order.", "The remaining notes are on the crystal's structure and ground state.", "The crystal lies 13 meV per atom above another structure of this formula, one from our own calculations in space group Ibam."]}, "run_times": {"this_property": ["HSE06 single point with band energies (20 atoms, 18 k-points, bands at 7 k-points, spin-polarised): 53 s on 32 vCPUs (AMD EPYC).", "HSE06 single point (20 atoms, 18 k-points, spin-polarised): 25 s on 32 vCPUs (AMD EPYC).", "r²SCAN+rVV10 single point with independent-particle optics (20 atoms, 72 k-points, 36-point k-mesh for the optics, 292 bands, k·p interpolation between the k-points, spin-polarised): 2.3 min on 16 vCPUs (AMD EPYC).", "r²SCAN+rVV10 single point with independent-particle optics (20 atoms, 72 k-points, 1 k-point for the optics, 92 empty bands, spin-polarised): 3.0 min on 16 vCPUs (AMD EPYC).", "Together these used 2.1 vCPU-hours."]}}